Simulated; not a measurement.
{"formula": "TlHoSiS4", "space_group": "P2_1/m", "property": "electric field gradients and quadrupole couplings", "method": {"name": "r²SCAN+rVV10", "program": "our DFT code", "known_error": "In our tests on 74 crystals, 83 quadrupole couplings of various elements lay typically 10% from the measured ones, and within 25% four times in five, though small ones can be far off."}, "notes": ["The gradients are for atoms at rest. Vzz is the tensor's principal value of largest size. A coupling is the size of eQVzz/h, for the isotope's tabulated quadrupole moment Q (Stone, IAEA, INDC(NDS)-0833, 2021). A site's number counts its element's sites in the structure's order.", "Spin–orbit coupling is left out, which can move the gradients at and beside Tl. In our tests it moved some heavy elements' by next to nothing, and Bi's in Bi₂Se₃ by over half.", "We haven't compared a gradient at Tl with measurement, so the known error doesn't cover it.", "Any hyperfine field from the 4f moments of Ho is left out.", "The remaining notes are on the crystal's structure and ground state.", "Ho is calculated as trivalent, with its 4f electrons held in the core, so their moment and levels are left out. Its PAW file is pslibrary's, regenerated with an added f projector that was set by agreement with VASP.", "The gap in r²SCAN+rVV10 is usually too narrow, but the 4f levels that are left out, above all Pr's and Tb's, can really lie inside a wide gap, and make the real one narrower still.", "With spin–orbit coupling a gap in r²SCAN+rVV10 is usually too narrow, so it needn't be nearer the real one than the gap without.", "The ground state's values with spin–orbit coupling are our DFT code's without it, plus the changes that VASP finds in r²SCAN, since our DFT code can't add it with our PAW files that hold 4f electrons in the core."], "caution": "The crystal's structure or ground state is in some doubt; see the notes after the results.", "values": {"sites": {"Tl": {"Vzz_1e21_V_per_m2": 6.52, "asymmetry": 0.1}, "Ho": {"Vzz_1e21_V_per_m2": null}, "Si": {"Vzz_1e21_V_per_m2": -1.08, "asymmetry": 0.28}, "S1": {"Vzz_1e21_V_per_m2": 9.81, "asymmetry": 0.13, "Vzz_axis": "towards a neighbouring Si", "isotope": "33S", "quadrupole_coupling_size_MHz": 16.5, "highest_NQR_line_MHz": 8.26}, "S2": {"Vzz_1e21_V_per_m2": 9.12, "asymmetry": 0.01, "Vzz_axis": "towards a neighbouring Si", "isotope": "33S", "quadrupole_coupling_size_MHz": 15.3, "highest_NQR_line_MHz": 7.65}, "S3": {"Vzz_1e21_V_per_m2": 7.56, "asymmetry": 0.08, "Vzz_axis": "towards a neighbouring Si", "isotope": "33S", "quadrupole_coupling_size_MHz": 12.7, "highest_NQR_line_MHz": 6.35}}}, "structure": {"cell": {"a": 6.304, "b": 6.49, "c": 8.577, "beta": 108.29}, "sites": [["Tl", "2e", 0.2427, 0.25, 0.4352], ["Ho", "2e", 0.2696, 0.25, 0.9475], ["Si", "2e", 0.7184, 0.25, 0.8239], ["S", "2e", 0.912, 0.25, 0.6649], ["S", "2e", 0.922, 0.25, 0.0727], ["S", "4f", 0.5056, 0.0033, 0.2124]], "relaxed_in": "r²SCAN+rVV10", "starting_structure": "a calculated one from the Alexandria database"}, "ground_state": {"method": "r²SCAN+rVV10", "program": "our DFT code", "energy_above_hull_meV_per_atom": 0, "magnetic_order_without_4f_moments": "none"}, "notes_on_the_results": {"notes": ["In 10²¹ V/m², Vzz comes out as +14.2 (asymmetry 0.76) at Ho. That isn't given as a value, since the 4f electrons are frozen as a round shell, which leaves out their own gradient.", "By Löwdin's projections, S1's p orbital along the axis of Vzz holds 1.36 electrons, and the two across it 1.66 each on average; S2's p orbital along the axis of Vzz holds 1.37 electrons, and the two across it 1.67 each on average; S3's p orbital along the axis of Vzz holds 1.39 electrons, and the two across it 1.63 each on average. These counts move charge from anions to cations, so they compare only between sites with like neighbours, and to about 0.03 electron. In our tests such counts followed large changes of a gradient, but not always those of about 10%.", "The remaining notes are on the crystal's structure and ground state.", "The ground state's band edges weren't searched for again with spin–orbit coupling, so its gap with that may be too wide."]}, "run_times": {"this_property": ["Our DFT code, r²SCAN+rVV10 single point with electric field gradients (14 atoms, 120 k-points): 5 s on 16 vCPUs (AMD EPYC).", "Our DFT code, r²SCAN+rVV10 single point (14 atoms, 120 k-points): 6 s on 16 vCPUs (AMD EPYC).", "Together these used 2.9 vCPU-minutes."]}}